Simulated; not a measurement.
{"formula": "C9H10N2OS", "space_group": "P2_1", "property": "orbital make-up of the electronic states", "method": {"name": "r²SCAN+rVV10, with Löwdin's projections of the states", "program": "our DFT code", "known_error": "In our tests on 61 crystals, our DFT code and VASP agreed within 0.05 eV on a centre and 1 point on a share nine times in ten, but another choice of orbitals often changes a share by 10 to 60% of itself, and typically moves a centre by 0.1 eV, or by 0.3 for an early metal's d and 0.7 for a metal's p."}, "notes": ["Our DFT code projects the states on free atoms' orbitals, made orthogonal by Löwdin's method, and our own script averages over energy, so counts and shares are approximate.", "A shell's centre is the mean energy of the middle 80% of its filled states, over all its element's atoms, and its marks are the means around their 10% and 90% points. Its count includes its share of the bonds, so a formally empty shell has one too.", "Energies are from the valence-band top, and states are counted down to −12 eV. A shell may have gaps between its marks, so its centre is a mean and needn't be a level. Weight in a distant band can pull a mark far out, and the centre too.", "The shares of the highest filled and the lowest empty state are means over any states that are degenerate with them. Those within 0.3 eV can differ, since a flatter band nearby can outweigh that state.", "The rest of the states lies in shells that aren't named, such as most elements' outer s, or in no orbital, as between the atoms.", "The remaining notes are on the crystal's structure and ground state.", "In a crystal of molecules, the gap in r²SCAN+rVV10 was typically 35 to 45% narrower than by G₀W₀ in our tests."], "caution": "Some of these results are doubtful; see the notes after them.", "structure": {"cell": {"a": 6.873, "b": 5.055, "c": 13.423, "beta": 104.83}, "sites": [["C", "2a", 0.0007, 0, 0.3019], ["C", "2a", 0.0085, 0.1596, 0.3863], ["C", "2a", 0.016, 0.6164, 0.1369], ["C", "2a", 0.1826, 0.9039, 0.2858], ["C", "2a", 0.1942, 0.2228, 0.4529], ["C", "2a", 0.1862, 0.7362, 0.1987], ["C", "2a", 0.3518, 0.4954, 0.0558], ["C", "2a", 0.3651, 0.1219, 0.4302], ["C", "2a", 0.4237, -0.0031, 0.7406], ["H", "2a", 0.129, 0.738, 0.5995], ["H", "2a", 0.1415, 0.4545, 0.7525], ["H", "2a", 0.2058, 0.3475, 0.5197], ["H", "2a", 0.2505, 0.6089, -0.0049], ["H", "2a", 0.287, 0.3076, 0.0705], ["H", "2a", 0.2899, 0.9729, 0.7693], ["H", "2a", 0.3929, 0.1077, 0.6688], ["H", "2a", 0.4965, 0.4651, 0.0382], ["H", "2a", 0.513, 0.1669, 0.4796], ["H", "2a", 0.4936, 0.8062, 0.7345], ["O", "2a", 0.4882, 0.435, 0.8478], ["N", "2a", 0.1281, 0.0131, 0.9129], ["N", "2a", 0.3624, 0.9659, 0.3496], ["S", "2a", 0.4079, 0.6929, 0.167]], "relaxed_in": "r²SCAN+rVV10", "starting_structure": "a measured one from the Crystallography Open Database"}, "values": {"filled_shells": {"C 2p": {"electrons_per_atom": 2.9, "centre_eV": -5.55, "lower_mark_eV": -10.0, "upper_mark_eV": -1.9}, "H 1s": {"electrons_per_atom": 0.6, "centre_eV": -6.39, "lower_mark_eV": -10.1, "upper_mark_eV": -4.3}, "O 2p": {"electrons_per_atom": 4.8, "centre_eV": -4.13, "lower_mark_eV": -7.6, "upper_mark_eV": -2.5}, "N 2p": {"electrons_per_atom": 3.6, "centre_eV": -3.63, "lower_mark_eV": -7.8, "upper_mark_eV": -1.0}, "S 3p": {"electrons_per_atom": 1.9, "centre_eV": -7.4, "lower_mark_eV": -9.4, "upper_mark_eV": -4.9}}, "shares_within_0.3_eV_of_the_valence_band_top_percent": {"C 2p": 67, "N 2p": 25, "O 2p": 3, "S 3p": 2, "H 1s": 1, "the rest": 3}, "shares_within_0.3_eV_of_the_conduction_band_bottom_percent": {"C 2p": 66, "N 2p": 22, "S 3p": 2, "H 1s": 1, "O 2p": 1, "the rest": 8}, "shares_of_the_highest_filled_state_percent": {"C 2p": 66, "N 2p": 26, "O 2p": 3, "S 3p": 2, "H 1s": 1, "the rest": 3}, "shares_of_the_lowest_empty_state_percent": {"C 2p": 70, "N 2p": 19, "H 1s": 1, "O 2p": 1, "S 3p": 1, "the rest": 8}}, "ground_state": {"method": "r²SCAN+rVV10", "program": "our DFT code", "energy_above_hull_meV_per_atom": 304, "magnetic_order": "none"}, "notes_on_the_results": {"notes": ["What a shell has below the lowest energy that is counted, as in the 2s bands of N, O and F, is left out, so its count can be short. That limit may run through a band here, so the marks and centres of H 1s may depend on it."]}, "run_times": {"this_property": ["Our DFT code, r²SCAN+rVV10 single point with density of states (46 atoms, 60 k-points, 495-point k-mesh for the density of states): 93 s on 16 vCPUs (AMD EPYC)."]}}